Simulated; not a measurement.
{"formula": "AgBiMo2O8", "space_group": "I-4m2", "property": "Seebeck coefficient against doping and temperature", "of": {"carriers": "holes"}, "method": {"name": "Boltzmann equation at a constant relaxation time, on HSE06's bands with spin–orbit coupling, as our own script fitted them to its levels and r²SCAN's", "program": "The DFT code and BoltzTraP2 26.3.1", "known_error": "In our only tests with gaps over 1 eV in r²SCAN, on three oxides and TiCoSb, whose gaps reach 2.2 eV, it fell short of all 14 measured coefficients, typically by a third."}, "notes": ["BoltzTraP2 interpolated the bands from 106 k-points that symmetry leaves distinct, and misses further points near the edges by about 1 meV.", "Each mass is that of one parabolic band with as many holes and the same conductivity or Seebeck coefficient.", "The values without an axis are for grains of all orientations side by side.", "While one sign of carrier conducts, the coefficient depends on how the relaxation time changes with energy, and not on its length. The second set of values has scattering in proportion to the density of states, which in doped crystals missed measurements by more, nearly always falling short, and sometimes had the wrong sign.", "The highest power factor is sought among the dopings of 10¹⁷ to 10²¹ per cm³ that give the coefficient the carriers' own sign, and leave the Fermi level within 0.5 eV of the gap.", "Doping only moves the Fermi level in the static crystal's bands, which is crude at 10²¹ per cm³. Phonon drag and polarons are left out, and whether the crystal can be so doped or so heated isn't calculated.", "The remaining notes are on the crystal's structure and ground state.", "r²SCAN puts Cu's and Ag's filled d levels too high, so such a compound's gap is typically 0.8 to 1.5 eV too narrow, and can close.", "With spin–orbit coupling a gap in r²SCAN is usually too narrow, so it needn't be nearer the real one than the gap without."], "structure": {"cell": {"a": 7.449, "c": 6.644}, "sites": [["Ag", "2a", 0, 0, 0], ["Bi", "2c", 0, 0.5, 0.25], ["Mo", "2b", 0, 0, 0.5], ["Mo", "2d", 0, 0.5, 0.75], ["O", "8i", 0.1946, 0, 0.6519], ["O", "8i", 0.3165, 0, 0.0795]], "relaxed_in": "r²SCAN", "starting_structure": "a calculated one from the Alexandria database"}, "values": {"net_doping_per_cm3": [1e+18, 1e+19, 1e+20, 1e+21], "seebeck_coefficient_microvolt_per_K": {"300 K": [670, 472, 277, 101], "600 K": [739, 540, 342, 146], "900 K": [765, 566, 368, 166]}, "seebeck_coefficient_with_scattering_by_density_of_states_microvolt_per_K": {"300 K": [607, 409, 216, 49], "600 K": [691, 493, 295, 101], "900 K": [729, 531, 332, 132]}, "seebeck_coefficient_by_axis_microvolt_per_K": {"a": {"300 K": [674, 476, 280, 102], "600 K": [740, 542, 344, 147], "900 K": [766, 567, 368, 167]}, "c": {"300 K": [663, 465, 270, 101], "600 K": [736, 537, 339, 143], "900 K": [762, 564, 365, 164]}}, "conductivity_over_relaxation_time_1e18_per_ohm_m_s": {"300 K": [0.0083, 0.083, 0.81, 6.3], "600 K": [0.0051, 0.051, 0.5, 4.1], "900 K": [0.0034, 0.034, 0.33, 2.8]}, "conductivity_over_relaxation_time_by_axis_1e18_per_ohm_m_s": {"a": {"300 K": [0.0084, 0.084, 0.82, 6.5], "600 K": [0.0052, 0.052, 0.51, 4.2], "900 K": [0.0035, 0.035, 0.34, 2.9]}, "c": {"300 K": [0.0082, 0.082, 0.78, 5.9], "600 K": [0.0048, 0.048, 0.47, 3.8], "900 K": [0.0031, 0.031, 0.31, 2.6]}}, "fermi_level_below_the_valence_band_top_eV": {"300 K": [-0.14, -0.08, -0.02, 0.06], "600 K": [-0.35, -0.23, -0.11, 0.02], "900 K": [-0.57, -0.4, -0.22, -0.03]}, "conductivity_mass_in_electron_masses": {"300 K": [3.4, 3.4, 3.5, 4.5], "600 K": [5.6, 5.6, 5.7, 6.9], "900 K": [8.4, 8.4, 8.5, 9.9]}, "seebeck_mass_in_electron_masses": {"300 K": [3.9, 3.9, 3.9, 3.7], "600 K": [3.3, 3.3, 3.3, 2.9], "900 K": [2.7, 2.7, 2.7, 2.4]}, "highest_power_factor_over_relaxation_time_1e10_W_per_m_K2_s": {"300 K": 8.3, "600 K": 9.6, "900 K": 8.2}, "doping_at_that_power_factor_per_cm3": {"300 K": 4e+20, "600 K": 6e+20, "900 K": 7e+20}, "seebeck_coefficient_at_that_power_factor_microvolt_per_K": {"300 K": 170, "600 K": 191, "900 K": 200}, "gap_of_these_bands_eV": 2.94}, "ground_state": {"method": "r²SCAN", "program": "dft", "energy_above_hull_meV_per_atom": 61, "magnetic_order": "none"}, "notes_on_the_results": {"notes": ["The bands are r²SCAN's, corrected by a fit to HSE06's own levels at 36 k-points. Near the edges the fit misses a point that is left out of it by about 2 meV, on average.", "The bands have a gap of 2.94 eV, against a gap of 1.88 eV in r²SCAN with spin–orbit coupling.", "Within 0.3 eV of their top, the valence bands have maxima at a point near k = (0, 0, 0.31) (2 valleys). Here k is in the reciprocal axes of the conventional cell. Valleys with a barrier of under 15 meV between them count as one.", "The remaining notes are on the crystal's structure and ground state.", "The crystal lies 61 meV per atom above another structure of this formula, one from OQMD in space group I-4."]}, "run_times": {"this_property": ["r²SCAN+SOC single point with band energies, 2 runs (12 atoms, 45 k-points): 10 s (bands at 30 k-points) and 51 s (bands at 106 k-points) on 16 vCPUs (Intel Xeon).", "r²SCAN+SOC single point with band energies, 4 runs (12 atoms, 45 k-points): from 13 s (bands at 3 k-points) to 28 s (bands at 6 k-points) on 4 vCPUs (Intel Xeon), summing to 76 s.", "Gaussian-process model of a hybrid's correction to the bands, 3 runs: 1 s each on 4 vCPUs (AMD EPYC), summing to 3 s.", "HSE06+SOC single point with band energies, 2 runs (12 atoms, 3×3×3 k-mesh, light settings): 2.1 min (bands at 12 k-points) and 3.6 min (bands at 18 k-points) on 16 vCPUs (Intel Xeon).", "BoltzTraP2, band interpolation and Boltzmann transport (12 atoms, 14 bands, 106 irreducible k-points): 6 s on 4 vCPUs (AMD EPYC).", "BoltzTraP2, band interpolation and search for valleys (12 atoms, 14 bands, 106 irreducible k-points): 2 s on 4 vCPUs (AMD EPYC).", "Together these used 1.9 vCPU-hours."]}}